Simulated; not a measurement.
{"formula": "ZrCoGa2", "space_group": "Cmcm", "property": "relaxed structure and formation energy", "method": {"name": "r²SCAN", "program": "dft", "known_error": "On alloys and other crystals with few anions or none in our tests, it missed measured formation enthalpies by 0.05 eV per atom and volumes by 1.5% on average. Its competing phases and elements may have used any of our builds. Put on one zero, their energies agreed within 0.13 meV per atom in nine of ten, but about one magnetic run in fifty ended in another state."}, "notes": ["A learned potential took the relaxation's first steps, and DFT finished it. No distortion of lower symmetry was looked for, except any that an order of spins or orbitals brings, so the crystal may be unstable against one.", "The hull is built from a list of measured and predicted phases of these elements, in the same method. Most of those were relaxed by a learned potential and then loosely by DFT, which in a few left the potential's cell as it was.", "In our tests the cohesive energies of 22 transition metals missed by 0.4 eV per atom on average, and a compound carries its elements' errors in proportion.", "The states at the Fermi level are averaged over about 0.1 eV.", "The formation energy is relative to ω-Zr (lower in r²SCAN than its usual form), ferromagnetic fcc Co (lower in r²SCAN than its usual form) and α-Ga.", "r²SCAN puts the magnetic metals Cr, Fe and Co too low in energy beside many of their compounds, so one that has been made can seem unstable, most of all where that element is among its competing phases. In our tests, the formation energies of CoSb, Co₂P, Zr₂Co, HfCo₂, FeGe, FeSi and Cr₃Si lay about 0.1 to 0.2 eV per atom above measured ones, but those of Pt's alloys with Cr or Fe (CrPt₃, FePt, FePt₃ and Fe₃Pt) lay about as far below."], "structure": {"cell": {"a": 4.011, "b": 9.49, "c": 6.384}, "sites": [["Zr", "4c", 0, 0.0753, 0.25], ["Co", "4c", 0, 0.7936, 0.25], ["Ga", "8f", 0, 0.3621, 0.051]], "relaxed_in": "r²SCAN", "before_relaxation": {"source": "a calculated one from the Alexandria database", "space_group": "Cmcm", "cell": {"a": 4.055, "b": 9.569, "c": 6.422}, "sites": [["Zr", "4c", 0, 0.0752, 0.25], ["Co", "4c", 0, 0.7943, 0.25], ["Ga", "8f", 0, 0.3628, 0.0504]]}}, "values": {"formation_energy_eV_per_atom": -0.515, "energy_above_hull_meV_per_atom": 0, "cohesive_energy_eV_per_atom": 4.54, "band_gap_eV": 0.0, "states_at_fermi_level_per_eV_per_atom": 0.42, "unenhanced_sommerfeld_coefficient_mJ_per_K2_per_mol_of_atoms": 0.99, "density_g_per_cm3": 7.92, "volume_Å3_per_atom": 15.19, "magnetic_order": "none", "dimensions_of_bonding": 3, "is_polar": false, "nearest_neighbours_Å": {"Co–Ga": 2.42, "Zr–Co": 2.67}, "neighbours": {"Zr": "3 Co (1 at 2.67 and 2 at 2.88 Å), 10 Ga (4 at 2.84, 2 at 3.00 and 4 at 3.12 Å) and 2 Zr at 3.50 Å [2 more Co at 3.43 Å]", "Co": "6 Ga (2 at 2.42 and 4 at 2.46 Å) and 3 Zr (1 at 2.67 and 2 at 2.88 Å)", "Ga": "3 Co (1 at 2.42 and 2 at 2.46 Å), 4 Ga (1 at 2.54, 1 at 2.70 and 2 at 3.00 Å) and 5 Zr (2 at 2.84, 1 at 3.00 and 2 at 3.12 Å)"}, "shortest_distances_of_other_pairs_Å": {"Co–Co": 3.86}, "lowest_mixture_of_other_formulas": [{"formula": "Zr3CoGa5", "space_group": "P-62m", "share_of_atoms": 0.614, "formation_energy_eV_per_atom": -0.618, "structure_is_by_analogy": true}, {"formula": "ZrCo6Ga6", "space_group": "Immm", "share_of_atoms": 0.295, "formation_energy_eV_per_atom": -0.286, "structure_is_from": "Alexandria"}, {"formula": "Co2ZrGa", "space_group": "Fm-3m", "share_of_atoms": 0.091, "formation_energy_eV_per_atom": -0.434, "structure_is_from": "the Materials Project"}], "energy_above_that_mixture_meV_per_atom": -12}, "notes_on_the_results": {"notes": ["Another structure of this formula, one from the Materials Project in space group I4mm, lies 2 meV per atom above the crystal, which counts as a tie, and has nearly the same volume.", "No lower state came from starting with parallel or opposed spins."]}, "run_times": {"relaxation_and_ground_state": ["The learned potential PET-OMat, first guess at the structure, which DFT may not use (8 atoms): 6 s on 4 vCPUs (AMD EPYC).", "r²SCAN single point, 8 runs (8 atoms): from 11 s (300 k-points, light settings) to 41 s (300 k-points, spin-polarised, light settings) on 4 vCPUs (Intel Xeon), summing to 3.3 min.", "r²SCAN single point, 4 runs (16 atoms, spin-polarised, light settings): from 16 s (150 k-points) to 47 s (144 k-points) on 16 vCPUs, summing to 1.9 min.", "r²SCAN relaxation (8 atoms, 288 k-points, 5 steps): 15 s on 16 vCPUs (Intel Xeon).", "r²SCAN single point with band energies (8 atoms, 360 k-points, bands at 330 k-points): 20 s on 16 vCPUs (Intel Xeon).", "Together these used 53 vCPU-minutes."]}}